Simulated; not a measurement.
{"subject": "Diffusion of one Ir adatom on Cu(110) under 3% of biaxial tension", "series": ["Adatoms on Cu(110) under 3% of biaxial tension, in which the adatom changes", "Ir adatoms on Cu(110), under strain, in which the biaxial strain changes"], "substrate": "The cell has Cu₈₄ and one adatom, in 10.37 × 11.00 Å at 90°, and is 23.1 Å high. It was cut from the fcc crystal (a = 3.561 Å in r²SCAN+rVV10), with close-packed rows along x, and its lowest 36 atoms are held. The clean slab was relaxed in each semilocal method, also from one random shake, which found nothing lower by over 0.02 eV. No other reconstruction was tried, whatever the real face does.", "method": {"r²SCAN+rVV10": "Plane-wave PAW in the DFT code, with a cutoff of 570 eV (the middle of a smooth one), 3 × 3 k-points centred on Γ, Gaussian smearing of 0.15 eV extrapolated to zero, and a dipole correction. Spin is collinear, with a free moment. Each site and saddle is converged to 0.03 eV/Å on DFT's own forces, and each saddle's DFT curvature along its path is negative or nearly zero, unless a doubt says otherwise. Forces had an SCF tolerance of 1e-6 eV an atom, which is looser than the default. Each energy had the default, and the program's search for lower electronic states.", "PBEsol": "Converged in the same way at its own lattice constant (+0.1%), with a cutoff of 420 eV. Its points began at r²SCAN+rVV10's, and it had no search of its own for other sites or paths.", "RPBE": "Converged in the same way at its own lattice constant (+3.2%), with a cutoff of 420 eV. Its points began at r²SCAN+rVV10's, and it had no search of its own for other sites or paths.", "search": "The learned potential PET-MAD-S v1.6.0, corrected to this case's 15 r²SCAN+rVV10 points, proposed the structures. From 7 unlike places it found 1 site and traced 2 paths between sites, and 2 exchanges with one surface atom, of which DFT followed the lowest if it came within about 0.6 eV of the hops. Every energy here is DFT's, but which sites a saddle joins, and the stability of each point in other directions, rest on that corrected potential.", "left_out": "The energies have no zero-point or thermal part, and no spin–orbit coupling. The cell is neutral, and the surface has no defects but those named."}, "known_errors": ["No measurement on a strained, capped, alloyed or partly covered metal was compared. Against 87 measured barriers on flat faces, mostly of metals, r²SCAN+rVV10's median error is 26% (0.08 eV), more often too high than too low, which misses our mark of 20%. Between cases that share an adatom or a substrate and differ by over 0.1 eV, it has the right order in 169 of 186 pairs, with a mean error of 47% of the mean difference. The measurements have errors too, and those of different laboratories sometimes differ severalfold. On the 67 that all three have, the median errors are 25% in r²SCAN+rVV10, 26% in PBEsol and 19% in RPBE.", "Against 26 measured adsorption energies of metal atoms, nearly all on metals, r²SCAN+rVV10's median error is 26% (0.53 eV; always guessing the measured median gives 15%), and it binds too strongly in 21. That misses our mark of 10%.", "A harder search from other starts, begun on another potential, was made for 24 random cases of this sort. It changed none of 31 barriers by over 0.03 eV, and 2 more had a value in only one of the searches. Rearranged structures are only met by chance, and it met one over 0.1 eV below the usual search's lowest in 1 of those cases. In one its lowest site was 1.6 eV (20%) higher.", "In 15 random cases on flat metals, two more layers with a finer k-mesh and more vacuum changed barriers by a mean of 0.01 eV (2% of their mean size) and at most 0.03 eV, and adsorption energies by a mean of 0.04 eV (1% or less of their mean size) and at most 0.14 eV. In 1 case the larger cell gave no barrier. In one more the two cells' lowest sites were unlike structures, 2.8 eV apart.", "In 11 random cases on flat metals, a wider cell changed barriers by a mean of 0.01 eV (3% of their mean size) and at most 0.07 eV, and adsorption energies by a mean of 0.04 eV (1% of their mean size) and at most 0.11 eV. In one more the two cells' lowest sites were unlike structures, 1.1 eV apart."], "meanings": "An adsorption energy is from the clean slab and the free atom, and is negative where the atom binds. A barrier for hopping is the highest saddle on the lowest route that was found from the adatom's lowest site to a copy of it, less that site's energy. A structure counts as rearranged, and not as a site, if an atom of the slab has left its place, or if the adatom lies over 2 Å below where it would touch the slab from above (by covalent radii). In an exchange the adatom takes a surface atom's place, and that atom becomes the adatom. Its barrier also counts from the lowest site.", "doubts": ["Some of these results are doubtful; see the notes after them."], "energies_eV": {"barrier for hopping, in the easiest direction": {"r²SCAN+rVV10": 0.526, "PBEsol": 0.526, "RPBE": 0.463}, "barrier for hopping, in any other direction": {"r²SCAN+rVV10": 2.107, "PBEsol": 2.101, "RPBE": 1.744}, "barrier for exchange with a surface atom": {"r²SCAN+rVV10": 0.337, "PBEsol": 0.334, "RPBE": 0.292}, "adsorption energy": {"r²SCAN+rVV10": -5.571, "PBEsol": -6.305, "RPBE": -4.788}, "adsorption energy in the rearranged structure": {"r²SCAN+rVV10": -6.273}}, "agreement_between_methods": ["The barrier for hopping spans 0.063 eV among these 3 methods, or 12% of their mean size.", "The adsorption energy spans 1.517 eV among these 3 methods, or 27% of their mean size.", "Of the easiest hop and exchange, exchange is lower in r²SCAN+rVV10, PBEsol and RPBE.", "They agree on the sign of each energy that more than one of them gives."], "rates_per_second": {"about": "At 25, 100, 250 and 400 °C, for crossing one copy of that saddle from the site that its barrier counts from, by transition-state theory with no tunnelling or recrossing. Every method takes r²SCAN+rVV10's prefactors, which treat the adatom alone, on a held slab, as a quantum harmonic oscillator. The prefactors haven't been checked against measurements, and an error of 0.1 eV in a barrier changes a rate 49-fold at 25 °C and 5.6-fold at 400 °C.", "hopping, in the easiest direction": {"prefactor": "2.0e12, 2.0e12, 2.0e12, 2.0e12 (from vibrations of 2.3, 3.4 and 4.1 THz at the site, and 4.0 and 4.0 THz across the saddle)", "r²SCAN+rVV10": "2.5e3, 1.5e5, 1.7e7, 2.3e8", "PBEsol": "2.5e3, 1.5e5, 1.7e7, 2.3e8", "RPBE": "2.9e4, 1.1e6, 6.8e7, 6.7e8", "fastest_over_slowest": "12, 7.1, 4, 3"}, "hopping, in any other direction": {"prefactor": "1.8e12, 1.8e12, 1.8e12, 1.8e12 (from vibrations of 2.3, 3.4 and 4.1 THz at the site, and 3.9 and 4.5 THz across the saddle)", "r²SCAN+rVV10": "4.4e-24, 6.3e-17, 9.1e-9, 3.0e-4", "PBEsol": "5.5e-24, 7.6e-17, 1.0e-8, 3.4e-4", "RPBE": "6.0e-18, 5.0e-12, 2.9e-5, 1.6e-1", "fastest_over_slowest": "1.4e6, 8.0e4, 3.1e3, 5.2e2"}, "exchange with a surface atom": {"prefactor": "2.0e12, 2.0e12, 2.0e12, 2.0e12 (assumed to be that for hopping in the easiest direction, so these rates may be tenfold off or more)", "r²SCAN+rVV10": "3.9e6, 5.5e7, 1.1e9, 5.9e9", "PBEsol": "4.4e6, 6.0e7, 1.2e9, 6.2e9", "RPBE": "2.3e7, 2.2e8, 3.0e9, 1.3e10", "fastest_over_slowest": "5.8, 4.1, 2.7, 2.2"}}, "routes_in_r²SCAN+rVV10": {"barrier for hopping, in the easiest direction": "The route runs along the close-packed rows. On the corrected potential the route has 1 move, of 2.6 Å, and advances by (2.6, 0.0) Å.", "barrier for hopping, in any other direction": "The route runs across the close-packed rows. On the corrected potential the route has 1 move, of 3.7 Å, and advances by (0.0, 3.7) Å.", "barrier for exchange with a surface atom": "On the corrected potential the Cu atom that is pushed out ends 4.5 Å from where the adatom was, across the close-packed rows."}, "sites_and_saddles_in_r²SCAN+rVV10": {"lowest site": {"place": "a hollow of the trough", "nearest_neighbours_A": "1 Cu at 2.39, 4 Cu at 2.48", "height_over_the_clean_slab's_outermost_atom_A": 1.12, "most_displaced_atom_of_the_slab": "Cu, by 0.19 Å", "adatom's_Bader_charge_e": -0.55, "adatom's_Hirshfeld_moment_muB": 0.57, "cell's_moment_muB": 0.68, "change_in_the_work_function_eV": 0.05, "atoms_around_the_adatom_A": "Ir 0.00 0.00 0.00; Cu 0.00 0.00 -2.39; Cu 1.31 -1.82 -1.07; Cu -1.31 -1.82 -1.07; Cu 1.31 1.82 -1.07; Cu -1.31 1.82 -1.07; Cu 2.60 0.00 -2.18; Cu -2.61 0.00 -2.19; Cu 1.30 -1.86 -3.50; Cu 1.30 1.86 -3.50; Cu -1.31 -1.86 -3.50; Cu -1.31 1.86 -3.50"}, "saddle of the hop in the easiest direction": {"energy_over_the_lowest_site_eV": 0.526, "place": "a long bridge, in the trough", "nearest_neighbours_A": "2 Cu at 2.37, 2 Cu at 2.48", "height_over_the_clean_slab's_outermost_atom_A": 1.03, "most_displaced_atom_of_the_slab": "Cu, by 0.29 Å", "adatom's_Bader_charge_e": -0.57, "adatom's_Hirshfeld_moment_muB": 0.14, "cell's_moment_muB": 0.19, "change_in_the_work_function_eV": 0.03, "adatom's_rough_share_of_the_motion_along_the_path": 0.73, "atoms_around_the_adatom_A": "Ir 0.00 0.00 0.00; Cu 0.00 2.13 -1.04; Cu 0.00 -2.13 -1.04; Cu -1.27 0.00 -2.13; Cu 1.27 0.00 -2.13; Cu -2.51 -1.79 -0.96; Cu 2.51 1.79 -0.96; Cu 2.51 -1.79 -0.96; Cu -2.51 1.79 -0.96; Cu 0.00 -1.87 -3.42; Cu 0.00 1.87 -3.42"}, "saddle of the hop in another direction": {"energy_over_the_lowest_site_eV": 2.107, "place": "a short bridge, on a row", "nearest_neighbours_A": "2 Cu at 2.27, 2 Cu at 2.68", "height_over_the_clean_slab's_outermost_atom_A": 1.28, "most_displaced_atom_of_the_slab": "Cu, by 0.51 Å", "adatom's_Bader_charge_e": -0.44, "adatom's_Hirshfeld_moment_muB": 0.83, "cell's_moment_muB": 1.03, "change_in_the_work_function_eV": -0.02, "adatom's_rough_share_of_the_motion_along_the_path": 0.94, "atoms_around_the_adatom_A": "Ir 0.00 0.00 0.00; Cu -1.79 0.00 -1.39; Cu 1.78 0.00 -1.40; Cu 0.00 -1.66 -2.11; Cu 0.00 1.66 -2.11; Cu 1.29 0.00 -3.69; Cu -1.30 0.00 -3.69; Cu 1.28 3.65 -1.27; Cu 1.28 -3.65 -1.27; Cu -1.29 -3.65 -1.27; Cu -1.29 3.65 -1.27; Cu 2.66 -1.92 -2.42; Cu 2.66 1.92 -2.42; Cu -2.67 -1.92 -2.42; Cu -2.67 1.92 -2.42"}, "saddle of the exchange": {"energy_over_the_lowest_site_eV": 0.337, "nearest_neighbours_A": "1 Cu at 2.36, 1 Cu at 2.42, 1 Cu at 2.46, 1 Cu at 2.52, 1 Cu at 2.53", "height_over_the_clean_slab's_outermost_atom_A": 0.81, "most_displaced_atom_of_the_slab": "Cu, by 0.91 Å, with its neighbours 1 Cu at 2.35, 1 Cu at 2.37, 1 Ir at 2.42, 1 Cu at 2.57, 1 Cu at 2.66, 1 Cu at 2.76, 1 Cu at 2.78 Å", "adatom's_Bader_charge_e": -0.59, "adatom's_Hirshfeld_moment_muB": 0.0, "change_in_the_work_function_eV": 0.13, "adatom's_rough_share_of_the_motion_along_the_path": 0.4, "atoms_around_the_adatom_A": "Ir 0.00 0.00 0.00; Cu 0.90 0.37 -2.15; Cu -0.52 -2.33 -0.40; Cu -0.53 2.27 -0.77; Cu -1.71 0.32 -1.82; Cu 1.96 -1.42 -0.76; Cu 2.00 2.01 -0.72; Cu -2.94 -1.55 -0.76; Cu -0.45 -1.56 -3.07; Cu -3.07 2.18 -0.78; Cu -0.45 2.21 -3.19; Cu 3.45 0.31 -1.90; Cu 0.92 -3.40 -1.95; Cu 2.16 -1.53 -3.19"}, "end of the exchange": {"nearest_neighbours_A": "1 Cu at 2.44, 1 Cu at 2.48, 1 Cu at 2.51, 1 Cu at 2.53, 1 Cu at 2.54, 1 Cu at 2.56, 1 Cu at 2.57, 1 Cu at 2.59", "height_over_the_clean_slab's_outermost_atom_A": 0.02, "most_displaced_atom_of_the_slab": "Cu, by 2.51 Å, with its neighbours 1 Cu at 2.34, 1 Cu at 2.48, 1 Ir at 2.48, 2 Cu at 2.49 Å", "place": "in the place of the atom that it pushed out", "adatom's_Bader_charge_e": -0.61, "adatom's_Hirshfeld_moment_muB": 0.0, "change_in_the_work_function_eV": 0.05, "atoms_around_the_adatom_A": "Ir 0.00 0.00 0.00; Cu 0.00 0.04 -2.44; Cu -1.29 -1.81 1.11; Cu 1.31 -1.84 -1.10; Cu -1.30 1.88 -1.08; Cu 1.30 1.90 -1.08; Cu 2.56 0.04 0.02; Cu -1.31 -1.83 -1.24; Cu -2.59 0.04 0.05; Cu 2.59 0.04 -2.38; Cu -2.62 0.05 -2.38; Cu -0.02 -3.65 0.02; Cu 0.00 3.73 -0.01"}}, "clean_surface": {"work_function_eV": {"r²SCAN+rVV10": 4.5, "PBEsol": 4.54, "RPBE": 4.24}, "top_layer's_d_band_centre_from_the_Fermi_level_eV": {"r²SCAN+rVV10": {"Cu": -2.35}}}, "free_atom": {"moment_muB": {"r²SCAN+rVV10": 3.0, "PBEsol": 3.0, "RPBE": 3.0}}, "notes_on_the_results": {"doubts": ["The search met a structure in which the atom has gone beneath the surface, or displaced or reacted with its atoms, and which is 0.70 eV lower in r²SCAN+rVV10. So any barriers are those of a metastable adatom. In r²SCAN+rVV10 that structure is the exchange's end."]}, "run_times": ["r²SCAN+rVV10 relaxation of a bulk metal in the DFT code (1 atoms): 8 s on 8 vCPUs (AMD EPYC).", "r²SCAN+rVV10 relaxation of a clean slab (84 atoms): 434 s on 16 vCPUs (AMD EPYC).", "search for sites and paths on the learned potential PET-MAD-S v1.6.0 (85 atoms): 308 s on 8 vCPUs (AMD EPYC).", "r²SCAN+rVV10 single points that steer the search in the DFT code, 4 runs (85 atoms): 242 to 1,168 s each on 16 vCPUs (AMD EPYC, AMD EPYC 9755).", "search for sites and paths on the learned potential PET-MAD-S v1.6.0, corrected to the DFT points so far, 2 runs (85 atoms): 386 to 636 s each on 8 vCPUs (AMD EPYC).", "r²SCAN+rVV10 points that settle a minimum, and its search for lower states, in the DFT code, 2 runs (85 atoms): 1,296 to 1,462 s each on 16 vCPUs (AMD EPYC 9755, Intel Xeon).", "r²SCAN+rVV10 points that settle a saddle, and its search for lower states, in the DFT code, 3 runs (85 atoms): 1,343 to 2,785 s each on 16 vCPUs (AMD EPYC, AMD EPYC 9755, Intel Xeon).", "r²SCAN+rVV10 single point of a clean slab, with the search for lower states, in the DFT code (84 atoms): 1,481 s on 16 vCPUs (AMD EPYC 9755).", "r²SCAN+rVV10 states of a free atom in the DFT code (1 atoms): 242 s on 8 vCPUs (AMD EPYC).", "r²SCAN+rVV10 single points for the adatom's vibrations in the DFT code, 3 runs (85 atoms): 1,403 to 2,659 s each on 16 vCPUs (AMD EPYC, Intel Xeon).", "PBEsol relaxation of a bulk metal in the DFT code (1 atoms): 7 s on 8 vCPUs (AMD EPYC).", "PBEsol relaxation of a clean slab, 2 runs (84 atoms): 41 to 439 s each on 16 vCPUs (AMD EPYC).", "PBEsol single point of a clean slab, with the search for lower states, in the DFT code (84 atoms): 490 s on 16 vCPUs (AMD EPYC).", "PBEsol states of a free atom in the DFT code (1 atoms): 30 s on 8 vCPUs (AMD EPYC).", "PBEsol points that settle a minimum, and its search for lower states, in the DFT code (85 atoms): 384 s on 16 vCPUs (Intel Xeon).", "PBEsol points that settle a saddle, and its search for lower states, in the DFT code, 3 runs (85 atoms): 481 to 741 s each on 16 vCPUs (AMD EPYC, Intel Xeon, Intel Xeon 6975P-C).", "RPBE relaxation of a bulk metal in the DFT code (1 atoms): 6 s on 8 vCPUs (AMD EPYC).", "RPBE relaxation of a clean slab, 2 runs (84 atoms): 35 to 494 s each on 16 vCPUs (AMD EPYC).", "RPBE single point of a clean slab, with the search for lower states, in the DFT code (84 atoms): 509 s on 16 vCPUs (AMD EPYC).", "RPBE states of a free atom in the DFT code (1 atoms): 49 s on 8 vCPUs (AMD EPYC).", "RPBE points that settle a minimum, and its search for lower states, in the DFT code (85 atoms): 660 s on 16 vCPUs (AMD EPYC).", "RPBE points that settle a saddle, and its search for lower states, in the DFT code, 3 runs (85 atoms): 665 to 1,219 s each on 16 vCPUs (AMD EPYC, Intel Xeon, Intel Xeon 6975P-C)."]}